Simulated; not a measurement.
{"formula": "Rb3Ce2ScSe6", "space_group": "C2/m", "property": "band gap", "method": {"name": "HSE06, without phonons or spin–orbit coupling", "program": "dft", "known_error": "We have no test on such magnets, and in our tests on 44 magnetic insulators of 3d metals HSE06 missed the measured gap by 0.7 eV on average."}, "notes": ["Coordinates of k are in the reciprocal axes of the conventional cell.", "The remaining notes are on the crystal's structure and ground state.", "r²SCAN leaves the 4f electron of trivalent Ce at the Fermi level, which can make an insulator a metal. A partly filled 4f shell has several states in r²SCAN, and a calculation can end in one that is up to 0.1 eV per atom above the lowest.", "r²SCAN+rVV10 can choose the wrong magnetic order, or give one to a crystal that really has none."], "caution": "The crystal's structure or ground state is in some doubt; see the notes after the results.", "values": {"band_gap_eV": 2.79, "gap_type": "indirect", "valence_top_at": "Γ", "conduction_bottom_at": "zone-boundary point k = (0, 1, 0)", "least_direct_gap_eV": 3.08, "least_direct_gap_at": "zone-boundary point k = (0, 1, 0)"}, "structure": {"cell": {"a": 7.387, "b": 12.794, "c": 8.251, "beta": 107.42}, "sites": [["Rb", "2a", 0, 0, 0], ["Rb", "4g", 0, 0.329, 0], ["Ce", "4h", 0, 0.1662, 0.5], ["Sc", "2d", 0, 0.5, 0.5], ["Se", "4i", 0.2539, 0, 0.6986], ["Se", "8j", 0.2219, 0.3437, 0.6968]], "relaxed_in": "r²SCAN+rVV10", "starting_structure": "a calculated one from the Alexandria database"}, "ground_state": {"method": "r²SCAN+rVV10", "program": "dft", "energy_above_hull_meV_per_atom": 19, "band_gap_eV": 0.84, "magnetic_order": "antiferromagnetic", "kind_of_order_is_decided_in_this_method": false}, "notes_on_the_results": {"notes": ["The remaining notes are on the crystal's structure and ground state.", "The magnetic order is undecided, since the lowest states are too close to rank with confidence.", "The gap depends on the order: in r²SCAN+rVV10 and on the same k-points, another state, with a net moment of 2.0 μB per formula unit, has a gap that is 0.09 eV narrower."]}, "run_times": {"this_property": ["HSE06 single point with band energies (12 atoms, 3×3×3 k-mesh, bands at 5 k-points, spin-polarised): 11 min on 16 vCPUs (Intel Xeon)."]}}